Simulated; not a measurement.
{"formula": "Ca2InCl5", "space_group": "Cmcm", "property": "refractive index and optical absorption", "method": {"name": "r²SCAN+rVV10 by independent particles, moved to HSE06's gap, without excitons, local fields, phonons or spin–orbit coupling", "program": "dft", "known_error": "In our tests on 54 crystals with direct gaps over 1.2 eV, it missed the refractive index measured below the gap by 3% on average, while Abbe numbers were about a quarter too high, and absorption near the edge was often only half the measured."}, "notes": ["The onsets rest on HSE06's gap, which is too narrow in such halides, and leave out excitons, which lower a real edge and so take back part of that error. In our tests on five, that gap lay from 1.5 eV under the measured edge of absorption to 0.3 above it.", "Coordinates of k are in the reciprocal axes of the conventional cell.", "The remaining notes are on the crystal's structure and ground state.", "The gap of a halide in r²SCAN+rVV10 is typically 25 to 35% too narrow, by our tests."], "values": {"refractive_index_at_long_wavelengths": 1.81, "electronic_permittivity": 3.27, "refractive_index_at_589_nm": 1.86, "refractive_index_at_589_nm_by_polarisation": {"along a": 1.87, "along b": 1.85, "along c": 1.84}, "birefringence_at_long_wavelengths": 0.025, "birefringence_at_589_nm": 0.026, "abbe_number": 25, "onset_of_direct_absorption_at_1_per_μm_eV": 4.83, "onset_above_band_gap_eV": 0.44, "onset_of_direct_absorption_at_10_per_μm_eV": 4.89, "direct_absorption_at_589_nm_per_μm": 0, "efficiency_of_an_ideal_solar_cell_0.5_μm_thick_by_direct_absorption_percent": 0.0}, "structure": {"cell": {"a": 5.421, "b": 12.534, "c": 13.43}, "sites": [["Ca", "8f", 0, 0.1468, 0.0609], ["In", "4c", 0, 0.4593, 0.25], ["Cl", "4c", 0, 0.2271, 0.25], ["Cl", "8f", 0, 0.0566, 0.623], ["Cl", "8f", 0, 0.3412, 0.5354]], "relaxed_in": "r²SCAN+rVV10", "starting_structure": "a calculated one from the Alexandria database"}, "ground_state": {"method": "r²SCAN+rVV10", "program": "dft", "energy_above_hull_meV_per_atom": 34, "magnetic_order": "none"}, "notes_on_the_results": {"notes": ["Every transition is moved up by 0.57 eV, which makes the least direct gap 4.83 eV, as in HSE06. The band gap in HSE06 is 4.39 eV, and without phonons nothing is absorbed between the two.", "The transition across r²SCAN+rVV10's least direct gap, at a point near k = (0.56, 0, 0), is weak: its Kane energy 2|p|²/m is 0.23 eV, as a mean over polarisations (0.68 along a, 0.00 along b and 0.00 along c). The first transition at that point whose mean Kane energy is 1 eV or more lies 0.07 eV higher. But absorption is strong just above that gap, so the transition across the least direct gap doesn't describe the edge.", "Some polarisation reaches 1 per μm at 4.83 eV, and at 5.00 eV all of them do, a spread of 0.17 eV. By axis, it is first reached at 4.83 eV along a, 4.83 eV along b and 5.00 eV along c.", "Up to 12 eV, the mean ε₂, smoothed by 0.1 eV, has peaks of 3.6 at 5.7 eV, 3.9 at 7.5 eV and 3.3 at 9.3 eV."]}, "run_times": {"this_property": ["HSE06 single point with band energies (16 atoms, 12 k-points, bands at 6 k-points): 16 s on 16 vCPUs (Intel Xeon).", "r²SCAN+rVV10 single point with independent-particle optics (16 atoms, 48 k-points, 24-point k-mesh for the optics, 169 bands, k·p interpolation between the k-points): 2.1 min on 4 vCPUs (Intel Xeon).", "r²SCAN+rVV10 single point with independent-particle optics (16 atoms, 48 k-points, 1 k-point for the optics, 60 empty bands): 57 s on 4 vCPUs (Intel Xeon).", "Together these used 17 vCPU-minutes."]}}